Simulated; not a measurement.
{"formula": "SrPt3P", "space_group": "P4mm", "property": "electric field gradients and quadrupole couplings", "method": {"name": "r²SCAN", "program": "dft", "known_error": "In our tests on 74 crystals, 83 quadrupole couplings of various elements lay typically 10% from the measured ones, and within 25% four times in five, though small ones can be far off."}, "notes": ["The gradients are for atoms at rest. Vzz is the tensor's principal value of largest size. A coupling is the size of eQVzz/h, for the isotope's tabulated quadrupole moment Q (Stone, IAEA, INDC(NDS)-0833, 2021). A site's number counts its element's sites in the structure's order.", "Spin–orbit coupling is left out, which can move the gradients at and beside Pt. In our tests it moved some heavy elements' by next to nothing, and Bi's in Bi₂Se₃ by over half."], "caution": "Some of these results are doubtful; see the notes after them.", "values": {"sites": {"Sr": {"Vzz_1e21_V_per_m2": 1.17, "asymmetry": 0.0, "Vzz_axis": "along c", "isotope": "87Sr", "quadrupole_coupling_size_MHz": 8.65, "highest_NQR_line_MHz": 1.44}, "Pt1": {"Vzz_1e21_V_per_m2": null}, "Pt2": {"Vzz_1e21_V_per_m2": null}, "P": {"Vzz_1e21_V_per_m2": -1.08, "asymmetry": 0.0}}}, "structure": {"cell": {"a": 4.131, "c": 5.375}, "sites": [["Sr", "1a", 0, 0, 0], ["Pt", "1b", 0.5, 0.5, 0.1412], ["Pt", "2c", 0.5, 0, 0.5043], ["P", "1b", 0.5, 0.5, 0.7231]], "relaxed_in": "r²SCAN", "starting_structure": "a guess, made by putting other elements into another crystal's structure, and relaxing or resizing it with learned potentials"}, "ground_state": {"method": "r²SCAN", "program": "dft", "energy_above_hull_meV_per_atom": 9, "magnetic_order": "none"}, "notes_on_the_results": {"notes": ["In 10²¹ V/m², Vzz comes out as −20.3 (asymmetry 0.00) at Pt1 and +3.78 (asymmetry 0.83) at Pt2. That isn't given as a value, since it's what is left of large parts that cancel, on which our codes have disagreed.", "At P, a coarser mesh of k-points may change the gradient by up to a quarter, or by 0.04 × 10²¹ V/m² where it is small.", "Where the asymmetry is near 1, Vzz's sign and axis say little.", "The remaining notes are on the crystal's structure and ground state.", "The crystal lies 9 meV per atom above another structure of this formula, one from our own calculations in space group P4/nmm."]}, "run_times": {"this_property": ["r²SCAN single point with electric field gradients, 2 runs (5 atoms): 30 s (1,936 k-points) and 91 s (4,312 k-points) on 4 vCPUs (Intel Xeon)."]}}